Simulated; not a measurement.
{"formula": "MgNiZn3", "space_group": "P1", "property": "optical response and colour of a metal", "method": {"name": "r²SCAN", "program": "dft", "known_error": "In our tests on 21 metals, its reflectance near 633 nm missed the measured one by 4 percentage points in the median, but by 19 to 28 in copper, TiN and AuAl₂, and in an earlier test by 38 in VN."}, "notes": ["The spectrum is that of independent particles, without local fields or spin–orbit coupling. The free electrons' damping isn't calculated, but taken as 0.1 eV. The transitions between bands are smeared by 0.1 eV, and their lifetimes, which would smooth peaks and dips, are left out.", "A reflectance is a flat surface's at normal incidence, and the colour is that of its mirror reflection in daylight. They and ε are means over polarisations. The film is free-standing and has that mean ε, and the sunlight is AM1.5G. The sphere is far smaller than the wavelength, and a value for a range is a mean over photon energy. The dip is the lowest clear local minimum from 390 to 750 nm, and its place is only rough.", "The lowest plasmon is taken as the first energy at which ε₁ rises through zero with an ε₂ under 2, or under 5 if that zero is sharp. The strongest peak of energy loss can lie far higher. Over 8 eV ε₁ often grazes zero, so the plasmon can be many eV wide, and another zero could have counted. Its energy hasn't been tested against measurement."], "values": {"unscreened_plasma_energy_of_free_electrons_eV": 4.78, "least_unscreened_plasma_energy_over_polarisations_eV": 4.03, "polarisation_of_plasmon_and_onset": "in the direction in which the crystal conducts best", "lowest_plasmon_eV": 12.9, "interband_onset_eV": null, "reflectance_percent": {"450 nm": 64, "550 nm": 60, "633 nm": 61, "650 nm": 61}, "permittivity_at_633_nm": {"ε1": -3.7, "ε2": 25}, "dip_in_reflectance": {"wavelength_nm": 550, "reflectance_percent": 60}, "interband_ε2": {"0.5 eV": 93, "0.75 eV": 59, "1 eV": 40, "1.25 eV": 31, "1.5 eV": 28, "2 eV": 25, "3 eV": 16, "5 eV": 5.3}, "plasmonic_quality_−ε1/ε2_at_633_nm": 0.15, "colour_CIELAB": {"L*": 82, "a*": 1, "b*": -3, "C*": 3}, "sunlight_absorbed_by_an_opaque_piece_percent": 34, "daylight_through_a_10_nm_film_percent": 17, "width_of_hyperbolic_range_eV": 0.0, "absorption_of_a_small_sphere_in_water_um2_per_um3": {"400 to 700 nm": 12, "700 to 1350 nm": 4.4}, "mean_interband_ε2_from_800_to_2500_nm": 46}, "structure": {"cell": {"a": 4.934, "b": 4.985, "c": 6.227, "alpha": 73.27, "beta": 75.95, "gamma": 88.13}, "sites": [["Mg", "1a", 0, 0, 0], ["Mg", "1a", 0.3925, 0.8847, 0.3634], ["Ni", "1a", 0.051, 0.593, 0.7981], ["Ni", "1a", 0.8766, 0.097, 0.5131], ["Zn", "1a", 0.2021, 0.4276, 0.1607], ["Zn", "1a", 0.3117, 0.2982, 0.5627], ["Zn", "1a", 0.5271, 0.7962, 0.824], ["Zn", "1a", 0.5796, 0.2852, 0.8512], ["Zn", "1a", 0.702, 0.4303, 0.1821], ["Zn", "1a", 0.8635, 0.6207, 0.473]], "relaxed_in": "r²SCAN", "starting_structure": "a calculated one from the Alexandria database"}, "ground_state": {"method": "r²SCAN", "program": "dft", "energy_above_hull_meV_per_atom": 70, "magnetic_order": "none"}, "notes_on_the_results": {"notes": ["The free electrons' plasma energy is 4.78 eV (5.5 at 10° from c, 4.7 at 40° from a and 4.0 at 41° from b). The plasmon is given for light polarised in the direction in which the crystal conducts best. With the transitions between bands, the lowest plasmon lies at 12.90 eV, where that polarisation's ε₁ rises through zero and ε₂, with the free electrons' part, is 0.80.", "For light polarised in the direction in which the crystal conducts best, the ε₂ of the transitions between bands is already over 1 at 0.3 eV, the lowest energy that is looked at, so no onset is given. A clear window, in which it stays under 1 just above the plasmon, is looked for only where the plasmon lies under 5 eV.", "At 633 nm, by axis, ε is −8.0 + 22i at 10° from c, −4.3 + 24i at 8° from a and 1.1 + 30i nearly perpendicular to the ac plane. Depending on the polarisation, the reflectance runs from 59 to 62%, a contrast of 3 points.", "The absorption of a small sphere of it in water has no strong, clear peak between 0.5 and 5 eV, but rises to 84 μm² per μm³ by 5 eV. The sphere's plasmon needs ε₁ near −3.5 and a small ε₂.", "From 1.31 eV to 2.01 eV, ε₁ is negative for one polarisation and positive for another. But to count as hyperbolic it has to be larger in size than ε₂ in both, and no such range is 0.05 eV wide. Within that stretch it comes nearest at 1.80 eV, where ε is −10 + 24i at 16° from c and 2.7 + 28i nearly perpendicular to the ac plane."]}, "run_times": {"this_property": ["r²SCAN single point with independent-particle optics (10 atoms, 486 k-points, 120 bands, k·p interpolation between the k-points): 1.8 min on 16 vCPUs (AMD EPYC)."]}}